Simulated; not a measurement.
{"series": "One layer on α-In₂Se₃-type Ga₂Te₃ (fourfold side down), antiparallel, on a common lattice", "what_changes": "the upper layer", "about": "These values are gathered from the members' own records, and the series may have further members that aren't given here. A pair of members is compared in the methods that have both. The methods disagree on it if two put it in opposite orders, each by more than any stated margin, and it's otherwise too close to tell if one is within that margin. Signs are counted likewise. A percentage is null where the mean size is within the margin. Agreement between methods doesn't show that they're right.", "quantities": [{"quantity": "the size of the change in the potential's step between the two hollow stackings, in mV"}, {"quantity": "the binding energy, in meV/Å²"}, {"quantity": "the spacing in the lower hollow, in Å", "methods_and_checks": ["Plane-wave PAW DFT in VASP, for free-standing layers with static nuclei, each in its method's own structure. Any values in HSE06 or the RPA are instead single points on the r²SCAN+rVV10 structures. Each layer's type of structure is assumed, and it may never have been made in that form. r²SCAN+rVV10's steps are 10% off measured ones in bilayers and 20% in thicker stacks, for BN and dichalcogenides. It puts MoS₂'s above those of WS₂, MoSe₂ and WSe₂, where the one study of all four puts it lowest. Barriers, binding energies and gaps weren't checked against measurements, and the one wall's width that was is 51% too large. "], "members": [{"member": "α-In₂Se₃-type Ga₂Te₃ (fourfold side down)", "note": "In r²SCAN+rVV10, rev-vdW-DF2, rev-vdW-DF2 with spin–orbit coupling, optB86b-vdW and LDA a gap is under 0.15 eV, or closed. So small a gap is rough, since the k-mesh and the smearing can move it by a few hundredths of an eV or more. In rev-vdW-DF2 and LDA at least one stacking is a semimetal, so the barriers, and any energies from the usual k-points, are rough. Its own record lists a doubt.", "r²SCAN+rVV10": 3.431}, {"member": "α-In₂Se₃-type Ga₂Te₃ (fourfold side up)", "note": "In rev-vdW-DF2, rev-vdW-DF2 with spin–orbit coupling, optB86b-vdW and LDA a gap is under 0.15 eV, or closed. So small a gap is rough, since the k-mesh and the smearing can move it by a few hundredths of an eV or more. In rev-vdW-DF2, optB86b-vdW and LDA at least one stacking is a semimetal, so the barriers, and any energies from the usual k-points, are rough. Its own record lists a doubt.", "r²SCAN+rVV10": 3.353}]}, {"quantity": "the gap in the hollow that is lower in r²SCAN+rVV10, in eV", "methods_and_checks": ["Plane-wave PAW DFT in VASP, for free-standing layers with static nuclei, each in its method's own structure. Any values in HSE06 or the RPA are instead single points on the r²SCAN+rVV10 structures. Each layer's type of structure is assumed, and it may never have been made in that form. r²SCAN+rVV10's steps are 10% off measured ones in bilayers and 20% in thicker stacks, for BN and dichalcogenides. It puts MoS₂'s above those of WS₂, MoSe₂ and WSe₂, where the one study of all four puts it lowest. Barriers, binding energies and gaps weren't checked against measurements, and the one wall's width that was is 51% too large. "], "members": [{"member": "α-In₂Se₃-type Ga₂Te₃ (fourfold side down)", "note": "In r²SCAN+rVV10, rev-vdW-DF2, rev-vdW-DF2 with spin–orbit coupling, optB86b-vdW and LDA a gap is under 0.15 eV, or closed. So small a gap is rough, since the k-mesh and the smearing can move it by a few hundredths of an eV or more. In rev-vdW-DF2 and LDA at least one stacking is a semimetal, so the barriers, and any energies from the usual k-points, are rough. Its own record lists a doubt.", "r²SCAN+rVV10": -0.074}, {"member": "α-In₂Se₃-type Ga₂Te₃ (fourfold side up)", "note": "In rev-vdW-DF2, rev-vdW-DF2 with spin–orbit coupling, optB86b-vdW and LDA a gap is under 0.15 eV, or closed. So small a gap is rough, since the k-mesh and the smearing can move it by a few hundredths of an eV or more. In rev-vdW-DF2, optB86b-vdW and LDA at least one stacking is a semimetal, so the barriers, and any energies from the usual k-points, are rough. Its own record lists a doubt.", "r²SCAN+rVV10": 0.246, "HSE06": 0.577}]}]}